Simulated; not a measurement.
{"formula": "LiGeBO4", "space_group": "I-4", "property": "Pockels effect", "method": {"name": "r²SCAN perturbation theory for χ⁽²⁾, the Raman tensors, the Born charges and the vibrations at Γ, in a clamped cell at 0 K and at low optical frequency", "program": "The DFT code, with our own scripts for combining those by Veithen, Gonze and Ghosez's formula", "known_error": "In our tests on ten bulk crystals with gaps over 1.5 eV in r²SCAN, a main entry was typically 16% from the measured one and 0.6 to 1.3 times it, but three or four times off against films of AlN and GaN, and other entries were rougher."}, "notes": ["r is in Voigt's notation, with x, y and z along a, b and c. Symmetry gives the entries that aren't listed, and all change sign in the inverted crystal.", "Each largest value is over all polarisations of the light and directions of the field. The field's sense, which isn't given, is the one that makes r positive, and its parts' signs follow that.", "A field E changes the refractive index n by −n³rE/2.", "The remaining notes are on the crystal's structure and ground state.", "The gap in r²SCAN is typically 20 to 30% too narrow, by our tests."], "values": {"largest_r_pm_per_V": 1.45, "largest_n3r_pm_per_V": 7.06, "largest_n3r_over_the_permittivity_along_the_field_pm_per_V": 1.14, "of_the_largest_r": {"light_polarised": "at θ = 53° from z and φ = −4° from x", "field": "at θ = 59° from z and φ = −16° from x", "electrons_part_pm_per_V": 0.92, "ions_part_pm_per_V": 0.53, "clamped_permittivity_along_the_field": 6.23, "vibrations_that_give_most": [{"frequency_cm-1": 242, "part_pm_per_V": 0.56, "kinetic_energy": "91% on O"}, {"frequency_cm-1": 375, "part_pm_per_V": 0.23, "kinetic_energy": "55% on O, 25% on Ge and 19% on Li"}, {"frequency_cm-1": 801, "part_pm_per_V": -0.14, "kinetic_energy": "84% on O"}]}, "r_pm_per_V": {"r51": -1.21, "r13": -1.17, "r41": 0.44, "r63": 0.16}, "electrons_parts_pm_per_V": {"r51": -0.65, "r13": -0.66, "r41": 0.62, "r63": 0.62}, "ions_parts_pm_per_V": {"r51": -0.56, "r13": -0.51, "r41": -0.17, "r63": -0.46}, "refractive_indices_for_light_polarised": {"across c": 1.691, "along c": 1.702}}, "measured": ["Measured: refractive index 1.6914 (at 589 nm, greatest principal value).", "Measured: refractive index 1.6857 (at 589 nm, middle principal value)."], "structure": {"cell": {"a": 4.496, "c": 6.909}, "sites": [["Li", "2a", 0, 0, 0], ["Ge", "2b", 0, 0, 0.5], ["B", "2c", 0, 0.5, 0.25], ["O", "8g", 0.1706, 0.287, 0.3679]], "relaxed_in": "r²SCAN", "starting_structure": "a measured one from the Crystallography Open Database"}, "ground_state": {"method": "r²SCAN", "program": "dft", "energy_above_hull_meV_per_atom": 0, "magnetic_order": "none"}, "notes_on_the_results": {"notes": ["The electrons' response keeps r²SCAN's own gap, which is about 5.5 eV on its k-mesh, though a mesh can miss the band edges. The cell is clamped, as above its acoustic resonances, so the part that a piezoelectric strain adds is left out.", "The product n³r is largest for about the same light and field as r.", "The ratio of n³r to the clamped permittivity along the field is largest for about the same light and field as r."]}, "run_times": {"this_property": ["r²SCAN DFPT Raman tensors and χ⁽²⁾ with their ground state (7 atoms, 4×4×4 k-mesh, further k-points of its own for the field's response): 12 s on 16 vCPUs (AMD EPYC).", "r²SCAN DFPT Γ-point phonons, permittivity and Born charges with their ground state (7 atoms, 5×5×5 k-mesh, further k-points of its own for the field's response): 13 s on 4 vCPUs (AMD EPYC 9R45).", "Together these used 4.1 vCPU-minutes."]}}